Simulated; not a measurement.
{"formula": "CaMg2Ag", "space_group": "Cmcm", "property": "electric field gradients and quadrupole couplings", "method": {"name": "r²SCAN", "program": "dft", "known_error": "In our tests on 74 crystals, 83 quadrupole couplings of various elements lay typically 10% from the measured ones, and within 25% four times in five, though small ones can be far off."}, "notes": ["The gradients are for atoms at rest. Vzz is the tensor's principal value of largest size. A coupling is the size of eQVzz/h, for the isotope's tabulated quadrupole moment Q (Stone, IAEA, INDC(NDS)-0833, 2021)."], "caution": "Some of these results are doubtful; see the notes after them.", "structure": {"cell": {"a": 4.433, "b": 10.698, "c": 8.326}, "sites": [["Ca", "4c", 0, 0.0573, 0.25], ["Mg", "8f", 0, 0.3484, 0.0566], ["Ag", "4c", 0, 0.7699, 0.25]], "relaxed_in": "r²SCAN", "starting_structure": "a calculated one from the Open Quantum Materials Database"}, "values": {"sites": {"Ca": {"Vzz_1e21_V_per_m2": 1.64, "asymmetry": 0.4, "isotope": "43Ca", "quadrupole_coupling_size_MHz": 1.62, "highest_NQR_line_MHz": 0.341}, "Mg": {"Vzz_1e21_V_per_m2": -0.75, "asymmetry": 0.62, "Vzz_axis": "along c", "isotope": "25Mg", "quadrupole_coupling_size_MHz": 3.61, "highest_NQR_line_MHz": 1.02}, "Ag": {"Vzz_1e21_V_per_m2": 5.76, "asymmetry": 0.6}}}, "ground_state": {"method": "r²SCAN", "program": "dft", "energy_above_hull_meV_per_atom": 0, "magnetic_order": "none"}, "notes_on_the_results": {"notes": ["At Ca and Ag, a coarser mesh of k-points may change the gradient by up to a quarter, or by 0.04 × 10²¹ V/m² where it is small."]}, "run_times": {"this_property": ["r²SCAN single point with electric field gradients, 2 runs (8 atoms): 14 s (1,024 k-points) and 17 s (2,000 k-points) on 16 vCPUs (AMD EPYC)."]}}